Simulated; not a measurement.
{"formula": "MgSO4", "space_group": "Cmcm", "property": "point defect", "of": {"defect": "interstitial Cu"}, "method": {"name": "r²SCAN supercell at one k-point, searched from several starting structures in PBEsol, corrected for its size, and set against HSE06's band edges", "program": "VASP 6.6.1, with our DFT code for the band edges and the permittivity, and pydefect 0.10.1 for the correction", "known_error": "This sort of defect wasn't checked systematically, but donors' levels deeper than 0.1 eV were 0.4 eV from measured ones on average, and anion vacancies' 0.6 eV; formation energies were 0.5 eV off for Schottky and Frenkel pairs, nearly all in halides, and a like calculation of neutral oxygen vacancies was 0.8 eV off."}, "notes": ["Charges from +3 to −3 were calculated, in a supercell of 96 atoms whose images lie 10.4 Å apart. There, at one mean-value k-point, away from Γ, VASP relaxed 17 defect structures with PBEsol, and then, with r²SCAN, the best at each charge that the defect held. A relaxation stops, often at its first step in the second functional, once it is predicted to gain under 4 meV more in the first or 8 meV in the second, and that gain is counted. One that runs out of steps may have up to 50 meV left. The size correction (after Kumagai and Oba) uses a static permittivity of 5.0 to 8.6 by axis.", "Each charge's spin was chosen in PBEsol, at a k-point that splits degenerate levels, so a higher one may be the true one. Only its likeliest places were calculated, so a lower one may have been missed. Only the nearest neighbours are listed, so longer bonds may be left out.", "The remaining notes are on the crystal's structure and ground state.", "The gap in r²SCAN is typically 20 to 30% too narrow, by our tests."], "caution": "Some of these results are doubtful; see the notes after them.", "values": {"stable_charges": null, "transition_levels": null, "formation_energy_with_fermi_level_at_valence_band_top_eV": null, "formation_energy_with_fermi_level_in_mid_gap_eV": null}, "structure": {"cell": {"a": 5.184, "b": 7.899, "c": 6.464}, "sites": [["Mg", "4a", 0, 0, 0], ["S", "4c", 0, 0.351, 0.25], ["O", "8f", 0, 0.2493, 0.0621], ["O", "8g", 0.2346, 0.4622, 0.25]], "relaxed_in": "r²SCAN", "starting_structure": "a measured one from the Crystallography Open Database"}, "ground_state": {"method": "r²SCAN", "program": "our DFT code", "energy_above_hull_meV_per_atom": 0, "magnetic_order": "none"}, "notes_on_the_results": {"notes": ["The band edges are HSE06's, by our DFT code, 7.8 eV apart. Aligned by the mean electrostatic potential, HSE06's valence-band top lies 0.87 eV below r²SCAN's, and its conduction-band bottom 0.38 eV above r²SCAN's, whose gap is 6.53 eV with the supercell's settings. Unless it is said below, a deep level stays put while those edges move, so its depth changes by that edge's shift.", "The defect's levels aren't settled, since at a charge of +3 a run didn't finish or didn't settle.", "The study goes on without counting those runs of the defect, so none of the numbers below is settled. As the Fermi level rises through the gap, the defect's charge goes from +2 to +1, then −1, then −3. (+2/+1) lies 1.75 eV above the valence-band top and 6.04 eV below the conduction-band bottom. (+1/−1) lies 5.86 eV above the valence-band top and 1.93 eV below the conduction-band bottom. It takes more than one electron at once (negative U), and there the charge 0 lies 0.23 eV higher. (−1/−3) lies 6.40 eV above the valence-band top and 1.39 eV below the conduction-band bottom. It takes more than one electron at once (negative U), and there the charge −2 lies 0.18 eV higher.", "At a charge of +1, it has 4 O at 2.03 to 2.25 Å. At a charge of +2, with one unpaired electron and 69% of the atoms' spin on one Cu, it has 5 O at 1.95 to 2.38 Å. At a charge of −1, it has 3 O at 2.07 to 2.50 Å and 1 S at 2.12 Å. At a charge of −3, it has 3 O at 1.92 to 2.02 Å, and 3 O atoms have moved 1.1 to 1.3 Å off their sites.", "Formation energy, not settled: 2.56 eV with the Fermi level in mid-gap (−3.09 eV at the valence-band top and −0.18 eV at the conduction-band bottom), under the conditions of growth that favour the defect most, with a chemical potential, counted from the element at 0 K, of 0.00 eV for Cu, in equilibrium with elemental Cu. Where the energy is below zero, the defect would form until it had moved the Fermi level.", "At a charge of −1 the defect can capture a hole from the valence-band top, which frees 5.63 eV. Its luminescence isn't settled, since its levels aren't, so these numbers are only for information. The atoms then move, by 2.5 amu^½ Å in mass-weighted distance, and give 1.46 eV to phonons, so the emission peaks at 4.18 eV. Of that relaxation, 0.45 eV is the correction for the cell's size, mostly for the ions' polarisation beyond it. The motion and its forces are only those within the cell. By the forces that set off that motion, the phonons' mean energy is 74 meV, and so the Huang–Rhys factor is 20. That makes the band 0.77 eV wide at half its height in the cold, and 0.82 eV at 300 K. The two states' parabolas cross 3.0 eV up, which is the classical barrier to capture without light. Any error in HSE06's gap passes into these energies. This capture is at the level (0/−1), 5.63 eV above the valence-band top and 2.15 eV below the conduction-band bottom. That isn't among the levels above, since the state at a charge of 0 misses being stable by 0.23 eV where it comes nearest. In that state, with one unpaired electron and 93% of the atoms' spin on two O, one S and one Cu, it has 4 O at 2.09 to 2.34 Å and 1 S at 2.21 Å.", "At a charge of +3 at least one starting structure didn't settle, or rearranged the whole cell, and is left out. Where Cu has a partly filled d or f shell, its levels are less sure, since r²SCAN misplaces such a shell."]}, "run_times": {"this_property": ["Our DFT code, r²SCAN single point (12 atoms, 72 k-points): 6 s on 4 vCPUs (AMD EPYC).", "Our DFT code, HSE06 single point with band energies (12 atoms, 48 k-points, bands at 1 k-point): 16 s on 16 vCPUs (AMD EPYC).", "Our DFT code, r²SCAN single point with band energies (12 atoms, 180 k-points, bands at 4 k-points): 10 s on 4 vCPUs (AMD EPYC).", "Our DFT code, r²SCAN DFPT Γ-point phonons, permittivity and Born charges with their ground state (12 atoms, 72 k-points, further k-points of its own for the field's response): 17 s on 16 vCPUs (AMD EPYC).", "pydefect, finite-size charge corrections, 22 runs: 2 to 4 s each on 4 vCPUs, summing to 52 s.", "Its runs, timed or not, include those on the perfect crystal, and any on an element, but not those behind its hull of competing phases."]}}